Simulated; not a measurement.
{"formula": "BaV4O9", "space_group": "P2/c", "property": "effective masses", "method": {"name": "r²SCAN+U without spin–orbit coupling or phonons, as the bare bands' conductivity masses, averaged over each edge's carriers at 300 K", "program": "The DFT code and BoltzTraP2 26.3.1"}, "notes": ["A carrier's mass is the harmonic mean over directions.", "The distance to the next band is the least at one k-point, among the states within 0.1 eV of the edge.", "The moments are held in their order, which a real crystal may have lost at 300 K. Another order, even of nearly the same energy, can halve or double a heavy mass.", "Values are capped at 50 mₑ. A heavier mass is only rough, and the interpolation's noise can make it far too light.", "These masses can depend strongly on the U, and with the same U two codes differed by a quarter in one of our tests. Real carriers in such a crystal may hop as small polarons, which are left out.", "The remaining notes are on the crystal's structure and ground state.", "r²SCAN+U can choose the wrong magnetic order, or give one to a crystal that really has none.", "A U can give moments to a compound with one d electron that really has none, as it does the metal SrVO₃, and VO₂, whose ions really pair."], "caution": "Some of these results are doubtful; see the notes after them.", "values": {"electron_mass_mₑ": 42, "electron_masses_by_direction_mₑ": {"at 5° from the normal to the ab plane": 32, "along b": 42, "at 5° from a": "over 50"}, "electron_density_of_states_mass_mₑ": 16, "effective_density_of_conduction_states_at_300_K_per_cm3": 1.6e+21, "distance_to_the_next_conduction_band_of_its_spin_eV": 0.0, "hole_mass_mₑ": 3.6, "hole_masses_by_direction_mₑ": {"along c": 2.2, "along b": 2.6, "normal to the bc plane": "over 50"}, "hole_density_of_states_mass_mₑ": 5.3, "effective_density_of_valence_states_at_300_K_per_cm3": 3e+20, "distance_to_the_next_valence_band_of_its_spin_eV": 0.07}, "structure": {"cell": {"a": 7.769, "b": 4.975, "c": 9.345, "beta": 111.34}, "sites": [["Ba", "2e", 0, 0.172, 0.25], ["V", "4g", 0.3082, 0.262, 0.6537], ["V", "4g", 0.4315, 0.2489, 0.0495], ["O", "2f", 0.5, 0.4522, 0.25], ["O", "4g", 0.1092, 0.3613, 0.6532], ["O", "4g", 0.2375, 0.0855, 0.057], ["O", "4g", 0.3321, 0.4069, 0.4664], ["O", "4g", 0.418, 0.0804, 0.8545]], "relaxed_in": "r²SCAN+U (U = 1 eV on V)", "starting_structure": "a measured one from the Crystallography Open Database"}, "ground_state": {"method": "r²SCAN+U", "program": "dft", "energy_above_hull_meV_per_atom": 7, "magnetic_order": "antiferromagnetic"}, "notes_on_the_results": {"notes": ["Electrons: 32.4 mₑ at 5° from the normal to the ab plane, 42.4 along b and 62 at 5° from a, with a harmonic mean of 42.5. Their density-of-states mass, with all bands and valleys, is 15.8 mₑ. At the edge's own wavevector, the next band of its spin lies 0.08 eV higher. Among the states within 0.1 eV of the edge, that vertical distance falls to zero.", "Holes: 2.25 mₑ along c, 2.57 along b and 760 normal to the bc plane, with a harmonic mean of 3.59. Their density-of-states mass, with all bands and valleys, is 5.26 mₑ. At the edge's own wavevector, the next band of its spin lies 0.25 eV lower. Among the states within 0.1 eV of the edge, that vertical distance falls to about 0.07 eV.", "The gap of these bands, 1.13 eV, is well under HSE06's, 2.55, but HSE06 can overstate the gaps of such compounds, so either may be the nearer.", "The magnetic cell is twice as large as the crystal's primitive cell. That folds the bands, so the next band can be the same one, brought from another wavevector.", "The remaining notes are on the crystal's structure and ground state.", "Learned potentials relaxed some other structures of this formula and put them higher, and DFT didn't calculate them, so one may still be lower."], "on_the_method": {"known_error": "We have no test on magnets or on bands as narrow as its electrons' and holes', whose masses depend strongly on the functional and the U, and whose real carriers often hop as small polarons."}}, "run_times": {"this_property": ["r²SCAN+U single point with band energies, 8 runs (56 atoms, 64 k-points, spin-polarised): from 1.9 min (bands at 32 k-points) to 13 min (bands at 217 k-points) on 16 vCPUs, summing to 59 min.", "BoltzTraP2, band interpolation and Boltzmann transport (56 atoms, 24 bands, 473 irreducible k-points): 7 s on 4 vCPUs (Intel Xeon).", "Together these used 16 vCPU-hours."]}}